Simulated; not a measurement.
{"formula": "Y2Cu2O2SeS", "space_group": "P4mm", "property": "lattice thermal conductivity", "of": {"temperature_K": 600}, "method": {"name": "the phonons' Boltzmann equation with three-phonon, four-phonon and isotope scattering, and wave-like tunnelling between branches, on forces from r²SCAN", "program": "The DFT code, phono3py 4.13 and FourPhonon 1.3, with our own scripts for the force constants", "known_error": "In our tests near 300 K, some in PBEsol, crystals that were too anharmonic for this method or had imaginary modes came out at 0.3 to 4 times the measured value."}, "notes": ["Se and S are ordered here on sites with like surroundings, over which a real sample may mix them at random. The conductivity is the ordered model's. Scattering by disorder is left out, so the disordered alloy's may be several times lower, above all where it mixes unlike masses.", "An element's sites are numbered in the order in which the structure lists them.", "Wavevectors q are in the reciprocal axes of the conventional cell.", "The remaining notes are on the crystal's structure and ground state.", "r²SCAN puts Cu's and Ag's filled d levels too high, so such a compound's gap is typically 0.6 to 1.1 eV too narrow, and can close."], "caution": "Some of these results are doubtful; see the notes after them.", "values": {"conductivity_W_per_m_K": null}, "structure": {"cell": {"a": 3.842, "c": 8.544}, "sites": [["Y", "1a", 0, 0, 0], ["Y", "1b", 0.5, 0.5, 0.2635], ["Cu", "2c", 0.5, 0, 0.6544], ["O", "2c", 0.5, 0, 0.1316], ["Se", "1a", 0, 0, 0.46], ["S", "1b", 0.5, 0.5, 0.8146]], "relaxed_in": "r²SCAN", "starting_structure": "a calculated one from the Open Quantum Materials Database"}, "ground_state": {"method": "r²SCAN", "program": "dft", "energy_above_hull_meV_per_atom": 42, "magnetic_order": "none"}, "notes_on_the_results": {"notes": ["The conductivity isn't settled, since at 600 K the calculated widths of its phonons are on average 25.9% of their frequencies, counting none as over 100%, and we trust this perturbation theory only up to 8%. Without four-phonon scattering, whose calculated rates are unsure once they are so high, the mean width would be 10.6%. The fitted force constants give no imaginary phonon.", "The solution itself came to 1.36 W/(m K), as a mean over directions. That and the figures below may be far off, and count as no values. In our tests, crystals that were too anharmonic mostly came out at 0.4 to 0.9 times their measured conductivities, but CuI at 4 times. The force constants were fitted to the forces in 140 randomly displaced supercells, with Born charges found by perturbation theory with r²SCAN.", "By direction, the solution came to 1.80 W/(m K) in the plane of a and b, and 0.47 along c.", "The heat capacity is 2.54 MJ/(m³ K). In displacements as large as classical thermal motion's, the cubic forces are 26% of the harmonic ones. The strongest bonds set that figure, which says little of a loosely held atom. Over all the modes, most of which carry little heat, the phonons' widths are on average 25.9% of their frequencies, and would be 10.6% without four-phonon scattering. Four-phonon collisions make 19% of the scattering of those that carry the heat.", "Half of the heat is carried by phonons below 408 cm⁻¹, and nine tenths below 525, in a spectrum that reaches 610 and whose widest gap runs from 279 to 342. Half is carried by free paths of over 1.7 nm, in modes that hold 5.4% of the heat capacity. Half is carried by phonons that are faster than 3.2 km/s, and half by those that live longer than 0.41 ps. These medians follow whichever modes still carry the heat, so more scattering can raise them. Those figures are of the mean over directions. In the worst one, half of the heat is carried by modes that hold 0.07% of the heat capacity, and the carriers' velocities have a median component that way of 2.0 km/s, and their lifetimes a median of 2.9 ps. In the best, those are 4.7%, 2.7 km/s and 0.40 ps.", "By frequency, in steps of 100 cm⁻¹ from zero, the shares of the heat are 17, 11, 5, 12, 40 and 15%. By branch, counted from the lowest at each wavevector, the first 6 carry 4, 6, 5, 1, 1 and 0%, and the other 18 together 83%.", "These are the 8 modes with the largest shares of the heat on this mesh of 1,183 wavevectors, each with its number of equivalent wavevectors, its frequency, speed and lifetime, and their joint share: branch 3 at q = (0, 0, 1/7), ×2, 25 cm⁻¹, 4.5 km/s, 12 ps, 1.8%; branch 2 at q = (1/13, 0, 1/7), ×8, 22 cm⁻¹, 2.5 km/s, 6.2 ps, 1.3%; branch 3 at q = (1/13, 0, 0), ×4, 37 cm⁻¹, 4.7 km/s, 2.2 ps, 1.0%; branch 21 at q = (1/13, 0, 1/7), ×8, 433 cm⁻¹, 9.6 km/s, 0.47 ps, 0.9%; branch 21 at q = (2/13, 1/13, 3/7), ×16, 469 cm⁻¹, 6.4 km/s, 0.51 ps, 0.9%; branch 3 at q = (1/13, 0, 1/7), ×8, 42 cm⁻¹, 4.1 km/s, 1.6 ps, 0.9%; branch 22 at q = (2/13, 1/13, 3/7), ×16, 503 cm⁻¹, 5.5 km/s, 0.67 ps, 0.9%; branch 21 at q = (1/13, 1/13, 2/7), ×8, 438 cm⁻¹, 7.8 km/s, 0.53 ps, 0.7%. The modes nearest Γ also stand for the longer waves that the mesh misses, so their shares, and those of the lowest frequencies, depend on the mesh. The four-phonon rates are sampled at random, so the lifetime and share of a mode that is scattered mostly that way can be far off.", "It would be 29% higher without four-phonon scattering, the same with one isotope of each element, and 3% lower by relaxation times, which treat every collision as resisting the flow. Tunnelling between modes gives 20% of it, or 0.28 W/(m K), which is left out of the shares of the heat above. Our own correction for the longest sound waves, which phono3py's mesh samples poorly, gives 3% of the conductivity. In grains of 100 nm, whose walls scatter every phonon, it is 1.32 W/(m K), or 97% as much. That includes 0.28 W/(m K) of tunnelling, which was calculated again with the walls' scattering added to the modes' widths. Of the heat in those grains, tunnelling aside, half is carried below 410 cm⁻¹ and nine tenths below 526, and the lowest three branches carry 13%. With tunnelling, the conductivity within such a grain is 1.77 W/(m K) along a, 1.77 along b and 0.43 along c. Tunnelling isn't calculated again for the mean values without four-phonon scattering and with one isotope of each element, but is held at 0.28 W/(m K).", "By the fitted force constants, the lowest optical mode at Γ is 55 cm⁻¹, moving the atoms mostly perpendicular to c, with 51% of its kinetic energy on Cu and 40% on Y (22% on Y1 and 18% on Y2); and the lowest mode of the waves that double the cell, at Z, is 34 cm⁻¹, moving the atoms mostly perpendicular to c, with 54% of its kinetic energy on Y (28% on Y1 and 26% on Y2), 20% on Cu and 17% on Se. Under 40 cm⁻¹ the fit can be off by tens of cm⁻¹, and can hide a weak instability. A mode can be low because its atoms are heavy, so these shares needn't show which atom is held most loosely.", "At 600 K its phonons are strongly damped. Heat then also shifts their frequencies, which is left out, and can change the value by a third or more.", "A separate calculation of its harmonic spectrum, by frozen waves, found no imaginary mode at its own wavevectors."]}, "run_times": {"this_property": ["Drawing of randomly displaced supercells: 2 s on 4 vCPUs (AMD EPYC).", "r²SCAN single point, 128 runs: from 14 s (24 atoms, 12 k-points) to 37 s (40 atoms, 10 k-points) on 4 vCPUs (AMD EPYC), summing to 53 min.", "r²SCAN single point, 16 runs: from 8 s (40 atoms, 12 k-points) to 20 s (40 atoms, 3×3×3 k-mesh) on 16 vCPUs (AMD EPYC), summing to 3.3 min.", "r²SCAN DFPT permittivity and Born charges with their ground state (8 atoms, 128 k-points, further k-points of its own for the field's response): 72 s on 4 vCPUs (AMD EPYC).", "phono3py and FourPhonon, phonon Boltzmann transport with three-phonon scattering and randomly sampled four-phonon processes, after a fit of force constants to given forces (8 atoms, 1,183 three-phonon q-points): 2.3 min on 16 vCPUs (Intel Xeon).", "Together these used 5.1 vCPU-hours."]}}